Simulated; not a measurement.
{"formula": "Ag2MnTeO6", "space_group": "R3", "property": "relaxed structure and formation energy", "method": {"name": "r²SCAN+U (U = 1.7 eV on Mn)", "program": "dft", "known_error": "On oxides and halides with a U in our tests, it missed measured formation enthalpies by 0.03 eV per atom and volumes by 1% on average. Its competing phases and elements may have used any of our builds. Put on one zero, their energies agreed within 0.13 meV per atom in nine of ten, but about one magnetic run in fifty ended in another state."}, "notes": ["A learned potential took the relaxation's first steps, and DFT finished it. No distortion of lower symmetry was looked for, except any that an order of spins or orbitals brings, so the crystal may be unstable against one.", "The values with spin–orbit coupling rest on a further run, with no atom moved and the spins started along c. All the others leave it out.", "The hull is built from a list of measured and predicted phases of these elements, in the same method. Most of those were relaxed by a learned potential and then loosely by DFT, which in a few left the potential's cell as it was.", "The energies of the metals with a U, and of O₂, F₂ and Cl₂, each have a shift that is fitted to measured formation enthalpies.", "A label such as Ag1 counts that element's sites, in the structure's order.", "The formation energy is relative to fcc Ag, Mn's fitted energy, trigonal Te and O₂'s fitted energy.", "In our tests on oxides, the gap in r²SCAN with a U missed measured ones by 0.5 eV on average, and was about as often too wide as too narrow.", "r²SCAN+U can choose the wrong magnetic order, or give one to a crystal that really has none."], "structure": {"cell": {"a": 5.124, "c": 16.826}, "sites": [["Ag", "3a", 0, 0, 0], ["Ag", "3a", 0, 0, 0.2869], ["Mn", "3a", 0, 0, 0.4794], ["Te", "3a", 0, 0, 0.8074], ["O", "9b", 0.008, 0.3844, 0.0794], ["O", "9b", 0.0498, 0.7148, 0.5409]], "relaxed_in": "r²SCAN+U (U = 1.7 eV on Mn)", "before_relaxation": {"source": "a calculated one, made by putting other elements into a structure from the Materials Project or the Crystallography Open Database and relaxing it with the learned potential PET-OMat", "space_group": "R3", "cell": {"a": 5.22, "c": 16.911}, "sites": [["Ag", "3a", 0, 0, 0], ["Ag", "3a", 0, 0, 0.2824], ["Mn", "3a", 0, 0, 0.4771], ["Te", "3a", 0, 0, 0.8051], ["O", "9b", 0.0073, 0.3848, 0.0762], ["O", "9b", 0.0503, 0.714, 0.5393]]}}, "values": {"formation_energy_eV_per_atom": -1.12, "energy_above_hull_meV_per_atom": 0, "band_gap_eV": 1.44, "gap_is_direct": false, "least_direct_gap_eV": 1.51, "density_g_per_cm3": 6.44, "volume_Å3_per_atom": 12.75, "magnetic_order": "ferromagnetic", "kind_of_order_is_decided_in_this_method": true, "net_moment_μB_per_formula_unit": 3.0, "formation_energy_with_spin_orbit_eV_per_atom": -1.111, "band_gap_with_spin_orbit_eV": 1.39, "dimensions_of_bonding": 3, "is_polar": true, "nearest_neighbours_Å": {"Mn–O": 1.91, "Te–O": 1.93, "Ag–O": 2.36}, "neighbours": {"Ag1": "6 O (3 at 2.36 and 3 at 2.65 Å) and 3 Ag at 3.06 Å", "Ag2": "6 O (3 at 2.37 and 3 at 2.63 Å) and 3 Ag at 3.06 Å", "Mn": "6 O (3 at 1.91 and 3 at 1.93 Å) [MnO₆ octahedron, angles 80 to 98°]", "Te": "6 O (3 at 1.93 and 3 at 1.95 Å) [TeO₆ octahedron, angles 79 to 98°]", "O1": "1 Mn at 1.93 Å, 1 Te at 1.93 Å (Mn–O–Te 100°) and 2 Ag at 2.36 and 2.63 Å", "O2": "1 Mn at 1.91 Å, 1 Te at 1.95 Å (Mn–O–Te 100°) and 2 Ag at 2.37 and 2.65 Å"}, "shortest_distances_of_other_pairs_Å": {"Ag–Mn": 3.24}, "lowest_mixture_of_other_formulas": [{"formula": "Ag2TeO4", "space_group": "C2/c", "share_of_atoms": 0.7, "formation_energy_eV_per_atom": -0.764, "structure_is_from": "the Materials Project"}, {"formula": "MnO2", "space_group": "P4_2/mnm", "share_of_atoms": 0.3, "formation_energy_eV_per_atom": -1.836, "structure_is_from": "the Materials Project"}], "energy_above_that_mixture_meV_per_atom": -34}, "notes_on_the_results": {"notes": ["Through its 6 O, Ag1 shares a face with 1 Te, edges with 3 Ag, and corners with 6 Mn and 3 Te. Through its 6 O, Ag2 shares a face with 1 Mn, edges with 3 Ag, and corners with 3 Mn and 6 Te. Through its 6 O, Mn shares a face with 1 Ag, edges with 3 Te, and corners with 9 Ag. Through its 6 O, Te shares a face with 1 Ag, edges with 3 Mn, and corners with 9 Ag.", "Another structure of this formula, one from our own calculations in space group P-31c, lies 2 meV per atom below the crystal, which counts as a tie, and has nearly the same volume.", "Occupations of the d shells' natural orbitals, out of 1 for each spin, with U = 1.7 eV on Mn: Mn, majority 0.99 × 3, 0.51 × 2 and minority 0.31 × 2, 0.13 × 2, 0.10.", "The band gap runs from the top of the valence bands at a point near k = (0.5, −0.23, 0.2) in the majority spin to the bottom of the conduction bands at Γ in the other. The least direct gap within one spin lies at Γ. Here k is in the reciprocal axes of the conventional cell."]}, "run_times": {"relaxation_and_ground_state": ["r²SCAN+U single point, 4 runs (spin-polarised): from 9 s (10 atoms, 4×4×4 k-mesh, light settings) to 28 s (10 atoms, 320 k-points) on 4 vCPUs (AMD EPYC), summing to 64 s.", "r²SCAN+U single point, 6 runs (spin-polarised): from 13 s (20 atoms, 32 k-points, light settings) to 2.6 min (40 atoms, 128 k-points) on 16 vCPUs (AMD EPYC), summing to 4.4 min.", "r²SCAN+U relaxation (10 atoms, 81 k-points, spin-polarised, 6 steps): 17 s on 16 vCPUs (AMD EPYC).", "r²SCAN+U single point (10 atoms, 4×4×4 k-mesh, light settings): 8 s on 4 vCPUs (AMD EPYC).", "r²SCAN+U single point with band energies, 3 runs (10 atoms, 8×8×8 k-mesh, spin-polarised): from 19 s (bands at 15 k-points) to 21 s (bands at 18 k-points) on 16 vCPUs (AMD EPYC), summing to 61 s.", "r²SCAN+U single point with band energies (10 atoms, 4×4×4 k-mesh, bands at 14 k-points, spin-polarised): 27 s on 4 vCPUs (AMD EPYC).", "r²SCAN+U+SOC single point with band energies (10 atoms, 4×4×4 k-mesh, bands at 14 k-points): 37 s on 16 vCPUs (AMD EPYC).", "Together these used 1.8 vCPU-hours."]}}